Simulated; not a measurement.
{"formula": "NaTlCl2", "space_group": "R-3m", "property": "relaxed structure and formation energy", "method": {"name": "r²SCAN+rVV10", "program": "our DFT code"}, "notes": ["A learned potential took the relaxation's first steps, and DFT finished it. No distortion of lower symmetry was looked for, except any that an order of spins or orbitals brings, so the crystal may be unstable against one.", "The values with spin–orbit coupling rest on a further run, with no atom moved. All the others leave it out. In our tests on six compounds, our DFT code and VASP differed by 0.01 eV per atom on average in the coupling's effect on the formation energy.", "The hull is built from a list of measured and predicted phases of these elements, in the same method. Most of those were relaxed by a learned potential and then loosely by DFT, which in a few left the potential's cell as it was.", "Without spin–orbit coupling, which lowers free atoms of Tl, Pb, Bi and Po, the cohesive energy is too high.", "The formation energy is relative to bcc Na, hcp Tl and Cl₂ molecules.", "Our list of phases has no other structure of this formula, so none was compared.", "Without spin–orbit coupling, the gap in r²SCAN+rVV10 of a halide of Tl or Pb is typically about 10% too narrow.", "With spin–orbit coupling a gap in r²SCAN+rVV10 is usually too narrow, so it needn't be nearer the real one than the gap without."], "structure": {"cell": {"a": 4.098, "c": 21.768}, "sites": [["Na", "3a", 0, 0, 0], ["Tl", "3b", 0, 0, 0.5], ["Cl", "6c", 0, 0, 0.2633]], "relaxed_in": "r²SCAN+rVV10", "before_relaxation": {"source": "a calculated one from the Alexandria database", "space_group": "R-3m", "cell": {"a": 4.246, "c": 21.77}, "sites": [["Na", "3a", 0, 0, 0], ["Tl", "3b", 0, 0, 0.5], ["Cl", "6c", 0, 0, 0.2626]]}}, "values": {"formation_energy_eV_per_atom": -1.647, "energy_above_hull_meV_per_atom": 34, "cohesive_energy_eV_per_atom": 3.17, "band_gap_eV": 3.24, "gap_is_direct": false, "least_direct_gap_eV": 4.04, "density_g_per_cm3": 4.69, "volume_Å3_per_atom": 26.38, "magnetic_order": "none", "formation_energy_with_spin_orbit_eV_per_atom": -1.603, "band_gap_with_spin_orbit_eV": 3.07, "least_direct_gap_with_spin_orbit_eV": 3.87, "dimensions_of_bonding": 3, "is_polar": false, "nearest_neighbours_Å": {"Na–Cl": 2.81, "Tl–Cl": 3.17}, "neighbours": {"Na": "6 Cl at 2.81 Å [NaCl₆ octahedron, angles 87 to 93°]", "Tl": "6 Cl at 3.17 Å [TlCl₆ octahedron, angles 81 to 99°]", "Cl": "3 Na at 2.81 Å and 3 Tl at 3.17 Å"}, "lowest_mixture_of_other_formulas": [{"formula": "NaCl", "space_group": "Fm-3m", "share_of_atoms": 0.5, "formation_energy_eV_per_atom": -2.147, "structure_is_from": "the Materials Project"}, {"formula": "TlCl", "space_group": "Pm-3m", "share_of_atoms": 0.5, "formation_energy_eV_per_atom": -1.214, "structure_is_from": "the Materials Project"}], "energy_above_that_mixture_meV_per_atom": 34}, "notes_on_the_results": {"notes": ["Through its 6 Cl, Na shares edges with 6 Na and 6 Tl, and corners with 6 Tl. Through its 6 Cl, Tl shares edges with 6 Na and 6 Tl, and corners with 6 Na.", "The relaxed crystal is itself among the listed phases, one from Alexandria.", "No moments survive from a start with parallel spins.", "The band gap is indirect, from the zone-boundary point k = (0, 0, 1.5) to the zone-boundary point k = (0, 0.5, 1). The least direct gap lies at the zone-boundary point k = (0, 0, 1.5). Here k is in the reciprocal axes of the conventional cell."], "on_the_method": {"known_error": "On compounds with a large volume per atom in our tests, it missed measured formation enthalpies by 0.06 eV per atom and volumes by 1.7% on average. Its competing phases and elements may have used any of our builds. Put on one zero, their energies agreed within 0.13 meV per atom in nine of ten, but about one magnetic run in fifty ended in another state."}}, "run_times": {"relaxation_and_ground_state": ["The learned potential PET-MAD, first guess at the structure, which DFT may not use (4 atoms): 17 s on 4 vCPUs (AMD EPYC).", "Our DFT code, r²SCAN+rVV10 single point, 2 runs (4 atoms): 4 s (64 k-points) and 7 s (108 k-points, spin-polarised) on 4 vCPUs (Intel Xeon).", "Our DFT code, r²SCAN+rVV10 relaxation, 2 runs (4 atoms): 9 s (392 k-points, 2 steps) and 11 s (108 k-points, 6 steps) on 4 vCPUs (Intel Xeon).", "Our DFT code, r²SCAN+rVV10 single point with band energies, 2 runs (4 atoms, 108 k-points): 6 s (bands at 26 k-points) and 7 s (bands at 68 k-points) on 4 vCPUs (Intel Xeon).", "Our DFT code, r²SCAN+rVV10+SOC single point with band energies (4 atoms, 64 k-points, bands at 10 k-points): 6 s on 4 vCPUs (Intel Xeon).", "Our DFT code, r²SCAN+rVV10+SOC single point with band energies (4 atoms, 64 k-points, with a search for the band edges over many further k-points): 6 s on 16 vCPUs (Intel Xeon).", "Together these used 6.1 vCPU-minutes."]}}